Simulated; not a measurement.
{"formula": "CeAgSb2", "space_group": "P4/nmm", "property": "phonon-limited electrical resistivity", "method": {"name": "An attempt at harmonic phonons and their coupling to each spin's electrons by linear response in PBEsol, without spin–orbit coupling, and then at the Boltzmann equation with the spins held as they came out, whose result our own script scales to the converged plasma energies", "program": "dft"}, "notes": ["Magnons and disorder of the spins are left out. They add to the resistivity and mix the two spins' currents, the more so the nearer the ordering temperature is, which isn't calculated here. PBEsol treats the f electrons of Ce as ordinary band electrons, which is wrong where they are nearly localised. Spin–orbit coupling, which mixes the spins, is left out too, and may matter with Ce.", "The second relaxation and the linear response have no dispersion forces.", "These numbers are for spins that are held in order, which can itself make directions differ. If the real crystal orders only below 300 K, or not at all, then at 300 K its current isn't polarised, and any disordered moments may scatter more than the phonons do.", "It's in PBEsol since we don't run r²SCAN's linear response on magnets.", "The remaining notes are on the crystal's structure and ground state.", "r²SCAN leaves the 4f electron of trivalent Ce at the Fermi level, which can make an insulator a metal. A partly filled 4f shell has several states in r²SCAN, and a calculation can end in one that is up to 0.1 eV per atom above the lowest.", "r²SCAN+rVV10 can give a metal moments that are too large, or that the real one lacks, and can choose the wrong order."], "caution": "Some of these results are doubtful; see the notes after them.", "structure": {"origin_choice": 2, "cell": {"a": 4.359, "c": 10.762}, "sites": [["Ce", "2c", 0.25, 0.25, 0.2634], ["Ag", "2a", 0.75, 0.25, 0], ["Sb", "2b", 0.75, 0.25, 0.5], ["Sb", "2c", 0.25, 0.25, 0.8263]], "relaxed_in": "r²SCAN+rVV10", "starting_structure": "a measured one from the Crystallography Open Database"}, "values": {"resistivity_300K_microohm_cm": null}, "measured": ["The measured Curie temperature is 9.6 K, by specific heat, on a single crystal (Nikitin et al., arXiv:2103.15137, 2021)."], "ground_state": {"method": "r²SCAN+rVV10", "program": "dft", "energy_above_hull_meV_per_atom": 0, "magnetic_order": "antiferromagnetic", "kind_of_order_is_decided_in_this_method": false}, "notes_on_the_results": {"notes": ["No value is given. Its moments change by 25% with the smearing and k-points of the linear response, so they are too fragile for it.", "Its Fermi surface has features that are too fine for the mesh. The run's numbers follow all the same. They may be far off.", "The DFT code relaxed the crystal again in PBEsol, starting from the ground state's magnetic order, where its volume is 5.6% smaller and its cell's proportions change by 6%. The moments within its atoms' spheres are 39% below the ground state's. Linear response gave its harmonic phonons and their coupling to each spin's electrons, on a mesh that stands for a supercell 12 Å wide.", "With the spins held as they came out, the Boltzmann equation gives a perfect crystal 64.4 μΩ cm from phonons at 300 K, as the inverse of its mean conductivity. It is 45.5 in the plane of a and b, and 380 along c. The mean free path, weighted by the current, comes out at 7.61 nm, far over the 2.10 that λ_tr and the carriers' speeds give, so it isn't among the values. A few carriers with next to nowhere to scatter to probably swamp its mean, and may make the resistivity too low. The main carriers' path is so short that a real crystal's resistivity would begin to saturate.", "Carriers, in PBEsol: those of each spin have a plasma energy of 1.12 eV and 1.38 states per eV per atom, with λ = 0.12 and λ_tr = 0.18. λ_tr counts each collision by how much it turns the current.", "The two spins conduct alike along every direction, so the current isn't polarised.", "By Drude's formula, the resistivity is scaled from the plasma energies on the Fermi surface's mesh to the converged ones. On half as many points along each axis of that mesh, it differs by up to 53%. For a spin that carries much of the current, the density of states on the mesh for the Fermi surface is 21% below the converged one, so λ is probably about as much too low. The phonons' own mesh wasn't refined. At q = (0, 0, 0.5), q = (0.25, 0.25, 0), q = (0.25, 0.25, 0.5), q = (0.25, −0.25, 0.5), q = (0.5, 0, 0) and q = (0.5, 0, 0.5) in the reciprocal axes of the cell that is given, where a distortion would double the magnetic cell, the phonons are merely interpolated, so an instability there could be missed.", "The remaining notes are on the crystal's structure and ground state.", "The magnetic order is undecided, since the states that were compared may fill their orbitals differently."], "on_the_method": {"known_error": "It leaves out magnons and disorder of the spins, and in our tests it gave 0.24 to 0.79 times the measured resistivities of seven magnets that are ordered at 300 K, and Fe's current a polarisation of 21%, against 77% measured in a film (arXiv:2412.20531), but no crystal in those tests has f electrons among its bands. Those runs had passed the checks that this one failed."}}, "run_times": {"this_property": ["PBEsol single point (16 atoms, 24 k-points, spin-polarised): 17 s on 4 vCPUs (Intel Xeon).", "PBEsol single point (16 atoms, 240 k-points, spin-polarised): 26 s on 16 vCPUs (Intel Xeon).", "PBEsol relaxation (16 atoms, 100 k-points, spin-polarised, 6 steps): 19 s on 16 vCPUs (AMD EPYC).", "PBEsol DFPT electron–phonon coupling with its ground state and Boltzmann resistivity (16 atoms, 108 k-points, 4-point q-mesh, 2,048-point fine k- and q-mesh, spin-polarised): 1.8 h on 60 vCPUs (AMD EPYC).", "Together these used 106 vCPU-hours."]}}